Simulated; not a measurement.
{"formula": "GaTeCl", "space_group": "Pnnm", "property": "point defect", "of": {"defect": "Te vacancy"}, "method": {"name": "HSE06 supercell at one k-point, with the atoms held where r²SCAN+rVV10 left them after a search in PBEsol, and corrected for its size", "program": "VASP 6.6.1, with our DFT code for the band gap and the permittivities, and pydefect 0.10.1 for the correction", "known_error": "Seven anion vacancies' levels were 0.5 eV from measured ones on average."}, "notes": ["Charges from +2 to −2 were calculated, in a supercell of 48 atoms whose images lie 10.0 Å apart. There, at one mean-value k-point, away from Γ, VASP relaxed 18 defect structures with PBEsol, and then, with r²SCAN+rVV10, the best at each charge that the defect held. A relaxation stops, often at its first step in the second functional, once it is predicted to gain under 4 meV more in the first or 8 meV in the second, and that gain is counted. One that runs out of steps may have up to 50 meV left. The size correction (after Kumagai and Oba) uses a static permittivity of 5.5 to 11.6 by axis.", "Only the nearest neighbours are listed, so longer bonds may be left out.", "The remaining notes are on the crystal's structure and ground state.", "The gap in r²SCAN+rVV10 is typically 20 to 30% too narrow, by our tests.", "With spin–orbit coupling a gap in r²SCAN+rVV10 is usually too narrow, so it needn't be nearer the real one than the gap without."], "caution": "Some of these results are doubtful; see the notes after them.", "structure": {"cell": {"a": 5.847, "b": 14.401, "c": 4.086}, "sites": [["Ga", "4g", 0.0168, 0.1875, 0], ["Te", "4g", 0.2417, 0.3455, 0], ["Cl", "4g", 0.2622, 0.0727, 0]], "relaxed_in": "r²SCAN+rVV10", "starting_structure": "a measured one from the Crystallography Open Database"}, "values": {"host_band_gap_eV": 3.03, "stable_charges": [2, 0, -2], "transition_levels": [{"charges": "+2/0", "above_valence_band_eV": 0.9, "below_conduction_band_eV": 2.13}, {"charges": "0/-2", "above_valence_band_eV": 2.39, "below_conduction_band_eV": 0.64}]}, "ground_state": {"method": "r²SCAN+rVV10", "program": "our DFT code", "energy_above_hull_meV_per_atom": 0, "magnetic_order": "none"}, "notes_on_the_results": {"notes": ["VASP then ran HSE06 on five of the defect's structures and on the perfect cell, with the atoms held. Those are the states that were stable in r²SCAN or might become so, and the hybrid hasn't tested any other charge. The valence-band top is the perfect cell's highest level, moved by r²SCAN's step from its k-point to the true top, and the gap of 3.0 eV is HSE06's by our DFT code. These values leave out spin–orbit coupling, which narrows the ground state's gap by 0.16 eV.", "As the Fermi level rises through the gap, the defect's charge goes from +2 to 0, then −2. (+2/0) lies 0.90 eV above the valence-band top and 2.13 eV below the conduction-band bottom. It takes more than one electron at once (negative U), and there the charge +1 lies 0.30 eV higher. (0/−2) lies 2.39 eV above the valence-band top and 0.64 eV below the conduction-band bottom. It takes more than one electron at once (negative U), and there the charge −1 lies 0.11 eV higher.", "Counting from the valence-band top, the study from r²SCAN+rVV10's energies, in the same gap, has (+2/0) at 0.74 eV; (0/−2) at 2.21 eV.", "At a charge of +2, one Cl atom nearby moves 4.1 Å, into the empty site, and then has 2 Ga at 2.29 to 2.45 Å. At a charge of 0, one Cl atom nearby moves 2.9 Å towards the site, and then has 2 Ga at 2.35 to 2.40 Å. At a charge of −2, one Ga atom nearby moves 1.2 Å towards the site, and then has 1 Cl at 2.29 Å, 2 Ga at 2.54 to 2.58 Å and 2 Te at 3.02 to 3.06 Å.", "HSE06 often makes so wide a gap too narrow, by a few tenths of an eV or, in the widest, by over 2 eV, so levels may lie further from one edge or both than is given, and one just inside the true gap may be missed.", "The remaining notes are on the crystal's structure and ground state.", "Learned potentials relaxed some other structures of this formula and put them higher, and DFT didn't calculate them, so one may still be lower."]}, "run_times": {"this_property": ["Our DFT code, r²SCAN single point, 2 runs (12 atoms): 10 s (24 k-points) and 18 s (112 k-points) on 4 vCPUs (AMD EPYC).", "Our DFT code, r²SCAN single point with band energies (12 atoms, 24 k-points, bands at 58 k-points): 9 s on 16 vCPUs (AMD EPYC).", "Our DFT code, r²SCAN single point with band energies, 2 runs (12 atoms, 24 k-points): 8 s (bands at 7 k-points) and 17 s (bands at 27 k-points) on 4 vCPUs (AMD EPYC).", "Our DFT code, HSE06 single point with band energies (12 atoms, 24 k-points, bands at 2 k-points): 72 s on 16 vCPUs (AMD EPYC).", "Our DFT code, r²SCAN single point with band energies (12 atoms, 64 k-points, bands at 4 k-points): 17 s on 4 vCPUs (Intel Xeon).", "Our DFT code, r²SCAN DFPT Γ-point phonons, permittivity and Born charges with their ground state (12 atoms, 48 k-points, 210-point k-mesh for the density and further k-points of its own for the field's response): 1.7 min on 16 vCPUs (AMD EPYC).", "pydefect, finite-size charge corrections, 20 runs: 2 to 3 s each on 4 vCPUs, summing to 54 s.", "Its runs, timed or not, include those on the perfect crystal, and the semilocal search for the defect's structures."]}}